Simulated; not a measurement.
{"formula": "HfCu2Au", "space_group": "Pmmn", "property": "Mössbauer parameters", "of": {"nucleus": "197Au"}, "method": {"name": "r²SCAN", "program": "dft", "known_error": "Those of linear gold(I) were 11 to 38% too small, and those of square-planar gold(III) up to 1.9 mm/s off, most of all where the measured one is near zero."}, "notes": ["Spin–orbit coupling is left out, which can move the gradients at and beside Hf and Au. In our tests it moved some heavy elements' by next to nothing, and Bi's in Bi₂Se₃ by over half.", "The line was fitted to shifts from −1.47 to +2.45 mm/s, so one outside that range may be further off."], "structure": {"origin_choice": 2, "cell": {"a": 4.535, "b": 5.812, "c": 4.605}, "sites": [["Hf", "2a", 0.25, 0.25, 0.1678], ["Cu", "4e", 0.25, 0.5047, 0.6646], ["Au", "2b", 0.25, 0.75, 0.1834]], "relaxed_in": "r²SCAN", "starting_structure": "a calculated one from the Alexandria database"}, "values": {"sites": {"Au": {"isomer_shift_mm_per_s": null, "quadrupole_splitting_mm_per_s": 1.11, "Vzz_1e21_V_per_m2": 10.1, "asymmetry": 0.44, "Vzz_axis": "along a"}}}, "ground_state": {"method": "r²SCAN", "program": "dft", "energy_above_hull_meV_per_atom": 66, "magnetic_order": "none"}, "notes_on_the_results": {"notes": ["The parameters are for atoms at rest. Velocities are for the γ ray of 77.3 keV. The splitting has the sign of eQVzz, for the ground level's tabulated quadrupole moment Q of +547 mb (Stone, IAEA, INDC(NDS)-0833, 2021).", "At Au the isomer shift comes out as +4.11 mm/s.", "By Löwdin's projections in the DFT code, Au's d orbitals hold 9.54 electrons, and dxy + dx²−y² − (dxz + dyz)/2 − dz² is +0.01, with z along the axis of Vzz. These counts move charge from anions to cations, so they compare only between sites with like neighbours, and to about 0.03 electron. A positive imbalance makes Vzz more positive, but uneven p orbitals, which aren't counted, often outweigh it.", "The isomer shift is against a source in Pt, from the density at the nucleus by a straight line that is fitted to the measured shifts of 12 sites. It misses those by nearly a fifth of their range, so the shift isn't given as a value."]}, "run_times": {"this_property": ["r²SCAN single point with electric field gradients (8 atoms, 3,120 k-points): 3.9 min on 4 vCPUs (Intel Xeon).", "r²SCAN single point with electric field gradients on a coarser k-mesh as a check (8 atoms, 1,584 k-points): 2.4 min on 4 vCPUs (Intel Xeon).", "r²SCAN single point (8 atoms, 756 k-points): 39 s on 4 vCPUs (AMD EPYC).", "Together these used 28 vCPU-minutes."]}}